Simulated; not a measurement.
{"formula": "PbMoO3(SeO3)", "space_group": "P-1", "property": "effective masses", "method": {"name": "r²SCAN without spin–orbit coupling or phonons, as the bare bands' conductivity masses, averaged over each edge's carriers at 300 K", "program": "The DFT code and BoltzTraP2 26.3.1", "known_error": "In our tests against HSE06 with spin–orbit coupling, r²SCAN's mean masses were 8% off for the electrons of 12 semiconductors and 13% off for the holes of nine, which were mostly too light."}, "notes": ["A carrier's mass is the harmonic mean over directions.", "The distance to the next band is the least at one k-point, among the states within 0.1 eV of the edge.", "Spin–orbit coupling on its heavy atoms can change the masses markedly.", "Values are capped at 50 mₑ. A heavier mass is only rough, and the interpolation's noise can make it far too light.", "Coordinates of k are in the reciprocal axes of the conventional cell.", "The remaining notes are on the crystal's structure and ground state.", "The gap in r²SCAN is typically 20 to 30% too narrow, by our tests."], "caution": "Some of these results are doubtful; see the notes after them.", "structure": {"cell": {"a": 6.907, "b": 7.248, "c": 10.938, "alpha": 99.59, "beta": 100.19, "gamma": 90.06}, "sites": [["Pb", "2i", 0.1565, 0.2069, 0.344], ["Pb", "2i", 0.2551, 0.3623, 0.0105], ["Mo", "2i", 0.3402, 0.058, 0.7043], ["Mo", "2i", 0.3357, 0.554, 0.6966], ["Se", "2i", 0.1132, 0.6908, 0.2825], ["Se", "2i", 0.2097, 0.8587, 0.9662], ["O", "2i", 0.0173, 0.1111, 0.692], ["O", "2i", 0.0246, 0.478, 0.6772], ["O", "2i", 0.0296, 0.1761, 0.1079], ["O", "2i", 0.0665, 0.6317, 0.1217], ["O", "2i", 0.2359, 0.7893, 0.676], ["O", "2i", 0.2932, 0.031, 0.8947], ["O", "2i", 0.3151, 0.6592, 0.9012], ["O", "2i", 0.3074, 0.0622, 0.5462], ["O", "2i", 0.3255, 0.4511, 0.5434], ["O", "2i", 0.3612, 0.3161, 0.7701], ["O", "2i", 0.4122, 0.3872, 0.2557], ["O", "2i", 0.415, -0.0015, 0.2595]], "relaxed_in": "r²SCAN", "starting_structure": "a measured one from the Crystallography Open Database"}, "values": {"electron_mass_mₑ": 1.4, "electron_masses_by_direction_mₑ": {"at 3° from b": 0.75, "at 3° from a": 1.4, "normal to the ab plane": "over 50"}, "electron_density_of_states_mass_mₑ": 3.2, "effective_density_of_conduction_states_at_300_K_per_cm3": 1.4e+20, "conduction_bottom_at": "zone-boundary point k = (0, 0.5, −0.5)", "distance_to_the_next_conduction_band_eV": 0.0, "hole_mass_mₑ": 2.8, "hole_masses_by_direction_mₑ": {"at 11° from [101]": 1.7, "at 3° from b": 2.4, "at 25° from a": 15}, "hole_density_of_states_mass_mₑ": 4.1, "effective_density_of_valence_states_at_300_K_per_cm3": 2e+20, "valence_top_at": "zone-boundary point k = (0.5, 0, −0.5)", "distance_to_the_next_valence_band_eV": 0.06}, "ground_state": {"method": "r²SCAN", "program": "dft", "energy_above_hull_meV_per_atom": 0, "magnetic_order": "none"}, "notes_on_the_results": {"notes": ["Electrons, whose edge lies at the zone-boundary point k = (0, 0.5, −0.5): 0.75 mₑ at 3° from b, 1.37 at 3° from a and 82 normal to the ab plane, with a harmonic mean of 1.44. Their density-of-states mass, with all bands and valleys, is 3.20 mₑ. At the edge's own wavevector, the next band lies 0.01 eV higher. Among the states within 0.1 eV of the edge, that vertical distance falls to zero.", "HSE06 puts the valence top at Γ, so the holes' masses may differ from these."]}, "run_times": {"this_property": ["r²SCAN single point with band energies, 5 runs (36 atoms, 24 k-points): from 21 s (bands at 61 k-points) to 69 s (bands at 320 k-points) on 16 vCPUs (AMD EPYC), summing to 4.3 min.", "BoltzTraP2, band interpolation and Boltzmann transport (36 atoms, 8 bands, 577 irreducible k-points): 7 s on 4 vCPUs (AMD EPYC).", "Together these used 69 vCPU-minutes."]}}